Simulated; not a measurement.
{"formula": "TiS", "space_group": "P-6m2", "property": "lattice thermal conductivity", "of": {"temperature_K": 600}, "method": {"name": "the phonons' Boltzmann equation with three-phonon, four-phonon and isotope scattering but none by electrons, and wave-like tunnelling between branches, on forces from r²SCAN", "program": "The DFT code, phono3py 4.13 and FourPhonon 1.3, with our own scripts for the force constants", "known_error": "In our test on six metals, against the lattice's part in published calculations that have the electrons' scattering, three came within 15% and three were about 2 to 4 times too high, and four carbides and nitrides that we checked for their high values were 4 to 9 times too high."}, "notes": ["The conductivity is a mean over directions, for the perfect lattice as it is at 0 K, whether or not that survives to this temperature.", "The force constants were fitted to the forces in 86 randomly displaced supercells, without the long-range forces of Born charges, which need a gap.", "In r²SCAN the crystal has no gap, or one of under 0.1 eV. Heat that electrons carry, which is most of a good metal's, is left out, and so is their scattering of phonons. In our test, InAs, InSb and black phosphorus, whose calculated gaps are under 0.1 eV, came within 13% of their measured conductivities. Cu, TiC and θ-TaN came within 15% of the lattice's part in published calculations that have that scattering, but W was 4 times as high. Al was about 2 to 3.5 times as high as published even without it.", "The strongest bonds set the cubic forces' share, which says little of a loosely held atom.", "The carriers' medians are weighted by the heat that each mode carries, and that of the free path needn't be the product of the other two. These medians follow whichever modes still carry the heat, so more scattering can raise them.", "Branches are counted from the lowest at each wavevector.", "The phonons' mesh has 10,143 wavevectors, and a listed mode's share of the heat is that of all its equivalent wavevectors together. The modes nearest Γ also stand for the longer waves that the mesh misses, so their shares, and those of the lowest frequencies, depend on the mesh.", "The grains' walls are taken to scatter every phonon.", "The heat capacity and the diffusivity too are the vibrations' alone.", "The supercells' electrons are smeared by 0.2 eV, which weakens any anomaly that comes from the Fermi surface.", "Wavevectors q are in the reciprocal axes of the conventional cell."], "structure": {"cell": {"a": 3.266, "c": 3.212}, "sites": [["Ti", "1a", 0, 0, 0], ["S", "1d", "1/3", "2/3", 0.5]], "relaxed_in": "r²SCAN", "starting_structure": "a calculated one from the Materials Project"}, "values": {"conductivity_W_per_m_K": 31, "conductivity_by_axis_W_per_m_K": {"a": 25, "b": 25, "c": 42}, "isotopically_pure_conductivity_W_per_m_K": 34, "conductivity_in_100_nm_grains_W_per_m_K": 22, "lattice_thermal_diffusivity_mm2_per_s": 12, "isochoric_heat_capacity_MJ_per_m3_K": 2.68, "heat_carriers": {"median_free_path_nm": 27, "median_speed_km_per_s": 4.2, "median_lifetime_ps": 6.1, "percent_of_heat_capacity_that_carries_half_the_heat": 7.2}, "frequency_below_which_heat_is_carried_cm-1": {"50%": 188, "90%": 270}, "percent_of_heat_by_frequency_cm-1": {"0 to 50": 11, "50 to 100": 12, "100 to 150": 12, "150 to 200": 23, "200 to 250": 26, "250 to 300": 10, "300 to 350": 5, "over 350": 1}, "percent_of_heat_by_branch": {"1": 36, "2": 24, "3": 33, "4": 4, "5": 3, "6": 1}, "modes_that_carry_the_most_heat": [{"branch": 3, "at": "q = (1/21, 0, 0)", "equivalent_wavevectors": 6, "frequency_cm-1": 42, "speed_km_per_s": 7.5, "lifetime_ps": 120, "percent_of_heat": 3.5}, {"branch": 1, "at": "q = (1/21, 0, 1/23)", "equivalent_wavevectors": 12, "frequency_cm-1": 35, "speed_km_per_s": 4.8, "lifetime_ps": 160, "percent_of_heat": 3.0}, {"branch": 1, "at": "q = (1/21, 0, 0)", "equivalent_wavevectors": 6, "frequency_cm-1": 24, "speed_km_per_s": 4.3, "lifetime_ps": 170, "percent_of_heat": 1.6}, {"branch": 3, "at": "q = (0, 0, 1/23)", "equivalent_wavevectors": 2, "frequency_cm-1": 40, "speed_km_per_s": 8.8, "lifetime_ps": 130, "percent_of_heat": 1.4}, {"branch": 3, "at": "q = (1/21, 1/21, 0)", "equivalent_wavevectors": 6, "frequency_cm-1": 72, "speed_km_per_s": 7.2, "lifetime_ps": 44, "percent_of_heat": 0.9}, {"branch": 3, "at": "q = (2/21, 0, 0)", "equivalent_wavevectors": 6, "frequency_cm-1": 83, "speed_km_per_s": 7.3, "lifetime_ps": 39, "percent_of_heat": 0.7}, {"branch": 3, "at": "q = (1/21, 0, 1/23)", "equivalent_wavevectors": 12, "frequency_cm-1": 61, "speed_km_per_s": 8.5, "lifetime_ps": 9.7, "percent_of_heat": 0.6}, {"branch": 1, "at": "q = (1/21, 1/21, 2/23)", "equivalent_wavevectors": 12, "frequency_cm-1": 63, "speed_km_per_s": 4.6, "lifetime_ps": 41, "percent_of_heat": 0.6}], "heat_capacity_weighted_anharmonic_linewidth_percent_of_frequency": 0.54, "cubic_forces_at_classical_thermal_displacements_percent_of_harmonic": 19, "four_phonon_percent_of_heat_carrying_phonons_scattering": 14, "tunnelling_percent_of_conductivity": 0}, "ground_state": {"method": "r²SCAN", "program": "dft", "energy_above_hull_meV_per_atom": 0, "magnetic_order": "none"}, "notes_on_the_results": {"notes": ["The conductivity would be 28% higher without four-phonon scattering, and 8% lower in the relaxation-time approximation.", "Our own correction for the longest sound waves, which phono3py's mesh samples poorly, gives 5% of the conductivity.", "A separate calculation of its harmonic spectrum, by frozen waves, found no imaginary mode at its own wavevectors."]}, "run_times": {"this_property": ["Drawing of randomly displaced supercells: 1 s on 4 vCPUs (Intel Xeon).", "r²SCAN single point, 90 runs: from 7 s (18 atoms, 72 k-points) to 36 s (30 atoms, 108 k-points) on 16 vCPUs, summing to 22 min.", "phono3py and FourPhonon, phonon Boltzmann transport with three-phonon scattering and randomly sampled four-phonon processes, after a fit of force constants to given forces (2 atoms, 10,143 three-phonon q-points): 9.2 min on 16 vCPUs (AMD EPYC).", "Together these used 8.3 vCPU-hours."]}}